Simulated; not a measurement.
{"formula": "CsSrTiI6", "space_group": "P1", "property": "refractive index and optical absorption", "method": {"name": "r²SCAN+U+rVV10 by independent particles, moved to HSE06's gap, without excitons, local fields, phonons or spin–orbit coupling", "program": "dft", "known_error": "We have no test on magnets, and in our tests on 54 other crystals with direct gaps over 1.2 eV, it missed the refractive index measured below the gap by 3% on average."}, "notes": ["In a magnet one shift for all transitions is crude, and those within an ion's own shell, which colour many such crystals, are missing. If p, d or f levels of I form a band edge, spin–orbit coupling mixes them, which can brighten a weak or forbidden transition, though not one that parity forbids, and can shrink the spread between polarisations.", "HSE06 can hold up moments and open a false gap in a compound that is really a metal, as many with one d electron or a mixed valence are.", "The onsets share the error of HSE06's gap. In our tests on 44 magnetic insulators of 3d metals, HSE06 missed the measured gap, mostly an edge of absorption, by 0.7 eV on average, and was usually too wide.", "Coordinates of k are in the reciprocal axes of the conventional cell.", "The remaining notes are on the crystal's structure and ground state.", "In our tests on five chlorides and bromides, the gap in r²SCAN with a U was up to 1.5 eV too narrow.", "r²SCAN+U+rVV10 can choose the wrong magnetic order, or give one to a crystal that really has none.", "A U can give moments to a compound with one d electron that really has none, as it does the metal SrVO₃, and VO₂, whose ions really pair.", "With a U, an order of the d orbitals can distort a crystal far more than it really does."], "caution": "The crystal's structure or ground state is in some doubt; see the notes after the results.", "values": {"refractive_index_at_long_wavelengths": 2.04, "electronic_permittivity": 4.16, "refractive_index_at_589_nm": 2.16, "refractive_index_at_589_nm_by_polarisation": {"at 23° from a": 2.12, "at 58° from b": 2.16, "at 33° from b": 2.2}, "birefringence_at_long_wavelengths": 0.057, "birefringence_at_589_nm": 0.078, "abbe_number": null, "onset_of_direct_absorption_at_1_per_μm_eV": 2.55, "onset_above_band_gap_eV": 0.19, "onset_of_direct_absorption_at_10_per_μm_eV": 3.09, "direct_absorption_at_589_nm_per_μm": 0, "efficiency_of_an_ideal_solar_cell_0.5_μm_thick_by_direct_absorption_percent": 11.2}, "structure": {"cell": {"a": 6.887, "b": 7.888, "c": 7.928, "alpha": 60.53, "beta": 89.4, "gamma": 89.48}, "sites": [["Cs", "1a", 0, 0, 0], ["Sr", "1a", 0.3617, 0.3347, 0.3287], ["Ti", "1a", 0.2747, 0.6717, 0.6633], ["I", "1a", 0.0249, 0.9962, 0.5423], ["I", "1a", 0.0265, 0.464, 0.9937], ["I", "1a", 0.027, 0.5474, 0.4627], ["I", "1a", 0.5033, 0.3357, 0.7314], ["I", "1a", 0.5055, 0.7365, 0.9184], ["I", "1a", 0.5058, 0.9252, 0.3327]], "relaxed_in": "r²SCAN+U+rVV10 (U = 1.4 eV on Ti)", "starting_structure": "a calculated one from the Alexandria database"}, "ground_state": {"method": "r²SCAN+U+rVV10", "program": "dft", "energy_above_hull_meV_per_atom": 61, "magnetic_order": "ferromagnetic", "kind_of_order_is_decided_in_this_method": false}, "notes_on_the_results": {"notes": ["Every transition is moved up by 0.84 eV, which makes the least direct gap 2.38 eV, as in HSE06. The band gap in HSE06 is 2.36 eV, and without phonons nothing is absorbed between the two.", "The transition across r²SCAN+U+rVV10's least direct gap, at the zone-boundary point k = (0, 0, 0.5), is weak: its Kane energy 2|p|²/m is 0.02 eV, as a mean over polarisations. No transition at that point up to 3.0 eV higher has a mean Kane energy of 1 eV.", "Some polarisation reaches 1 per μm at 2.47 eV, and at 2.93 eV all of them do, a spread of 0.46 eV. The first polarisation lies at 22° from c and the last nearly perpendicular to the ab plane, 55° apart. In between, the strongest absorption falls back to 1.7 per μm, at 2.79 eV.", "Up to 9 eV, the mean ε₂, smoothed by 0.1 eV, has peaks of 1.4 at 3.2 eV, 2.3 at 3.9 eV, 2.5 at 4.8 eV and 5.7 at 7.9 eV.", "The mean index rises by 0.1694 from 656 to 486 nm, for an Abbe number of 6.9, which doesn't count, since the crystal absorbs at or near those wavelengths.", "Sunlight (AM1.5G) offers 8.1 mA/cm² above the band gap of 2.36 eV, of which a film 500 nm thick on a mirror, with no reflection at its front, absorbs 5.9. With only the radiative loss of a perfect absorber with that gap, a film's efficiency would be 11.2%.", "The remaining notes are on the crystal's structure and ground state.", "The crystal's relaxation moved far from the starting structure.", "The crystal's relaxation began in space group P312 with 9 atoms in the primitive cell, and didn't keep that symmetry.", "The magnetic order is undecided, since the lowest states are too close to rank with confidence.", "The gap depends on the order: in r²SCAN+U+rVV10 and on the same k-points, another state, with opposed spins and no net moment, has a gap that is 0.09 eV wider."]}, "run_times": {"this_property": ["HSE06 single point with band energies (9 atoms, 3×3×3 k-mesh, bands at 7 k-points, spin-polarised): 2.9 min on 16 vCPUs (Intel Xeon).", "r²SCAN+U+rVV10 single point with independent-particle optics (9 atoms, 120 k-points, 60-point k-mesh for the optics, 140 bands, k·p interpolation between the k-points, spin-polarised): 2.7 min on 16 vCPUs (Intel Xeon).", "r²SCAN+U+rVV10 single point with independent-particle optics (9 atoms, 120 k-points, 1 k-point for the optics, 31 empty bands, spin-polarised): 3.2 min on 16 vCPUs (Intel Xeon).", "Together these used 2.4 vCPU-hours."]}}